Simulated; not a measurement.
{"formula": "LaAuAl", "space_group": "Pnma", "property": "vacancy", "of": {"defect": "Au vacancy", "ends_as": "Al on Au's site beside a vacancy of Al", "charge": 0}, "method": {"name": "r²SCAN supercell, relaxed in a fixed cell", "program": "dft", "known_error": "In 25 pure metals the vacancy's energy was 0.3 eV from the measured one on average and up to 1.1 eV off; no alloy or metallic compound was checked, and of magnetic compounds only two oxides, whose O vacancies were 0.3 and 0.9 eV too high."}, "notes": ["It is in a supercell of 48 atoms that repeats every 10.9 Å.", "Its cell was run without spin, so no moment was looked for.", "In the compound the chemical potential of Au is at most its element's, and wherever it is lower, the vacancy costs less by as much.", "The values leave out spin–orbit coupling.", "The remaining notes are on the crystal's structure and ground state.", "A real form can lie above another if it is made at high pressure or temperature. DFT can also misrank two forms, as r²SCAN puts rutile above anatase, and hcp Co above bcc."], "caution": "Some of these results are doubtful; see the notes after them.", "structure": {"cell": {"a": 7.731, "b": 4.67, "c": 7.696}, "sites": [["La", "4c", 0.0134, 0.25, 0.1903], ["Au", "4c", 0.3065, 0.25, 0.9081], ["Al", "4c", 0.1706, 0.25, 0.5832]], "relaxed_in": "r²SCAN", "starting_structure": "a calculated one from the Materials Project"}, "values": {"formation_energy_with_its_atom_put_in_its_element_eV": 2.11, "the_same_with_no_atom_moved_eV": 2.93, "element_as": "fcc Au (space group Fm-3m)", "change_of_net_moment_muB": null}, "ground_state": {"method": "r²SCAN", "program": "dft", "energy_above_hull_meV_per_atom": 23, "magnetic_order": "none"}, "notes_on_the_results": {"notes": ["The energy with no atom moved is rough, since it adds the gain by relaxing as found on the relaxation's coarser k-points.", "Relaxing moves the nearest atoms: 4 Al by between 2.57 Å inwards and 0.07 Å outwards; 3 La by between 0.11 Å inwards and 0.13 Å outwards. One Al atom moves into the empty site and leaves its own, so the defect is an antisite beside a vacancy of Al. The distances that shorten by 0.4 Å or more, to under 3.6 Å, are 1 Al–La from 5.69 to 3.20 Å, 1 Al–La from 5.77 to 3.37 Å, 2 Al–Al from 4.67 to 2.70 Å and 1 Al–Al from 3.75 to 2.83 Å.", "The final run's finer k-points raised the vacancy's energy by 0.09 eV, which is included. A learned potential (PET-OMat) gave DFT its first guess. It also pushed the atoms around this vacancy to look for other minima, and the lowest that it reached in that way led DFT to the form that counts. Such a search can miss a still lower one. Also relaxed: the same site from its first guess, 0.51 eV higher (its largest move is Al's 0.30 Å). That comparison is only on the relaxation's coarser k-points.", "The remaining notes are on the crystal's structure and ground state.", "The crystal lies 23 meV per atom above another structure of this formula, one from OQMD in space group Imm2."]}, "run_times": {"this_property": ["The learned potential PET-OMat, relaxations of a supercell with a vacancy (47 atoms, 1 defect position): 32 s on 16 vCPUs (AMD EPYC).", "r²SCAN relaxation in a fixed cell, 3 runs (16 k-points): from 52 s (48 atoms, 5 steps) to 62 s (47 atoms, 6 steps) on 16 vCPUs (AMD EPYC), summing to 2.9 min.", "r²SCAN single point, 3 runs: from 12 s (12 atoms, 512 k-points) to 3.1 min (47 atoms, 128 k-points) on 16 vCPUs (AMD EPYC), summing to 3.7 min.", "r²SCAN single point (12 atoms, 64 k-points): 11 s on 4 vCPUs (AMD EPYC).", "Together these used 1.9 vCPU-hours.", "Its runs, timed or not, include those on the perfect crystal, but not any shared ones behind its element's energy."]}}